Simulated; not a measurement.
{"formula": "Zr2Ga", "space_group": "I4/mcm", "property": "relaxed structure and ground state", "method": {"name": "revPBE", "program": "dft", "in_general": "The crystal is relaxed with density functional theory in a plane-wave PAW code, using revPBE, a GGA functional, with spin. DFT starts from a learned potential's guess (PET-MAD or PET-OMat) where that lies near the starting structure, and from the starting structure too where the guess goes far. A few collinear magnetic orders are tried wherever a moment survives, and the relaxation keeps the starting symmetry unless such an order lowers it. All this is at 0 K, for perfectly ordered crystals, without zero-point energy, spin–orbit coupling, a Hubbard U or long-range dispersion forces."}, "structure": {"cell": {"a": 6.753, "c": 5.481}, "sites": [["Zr", "8h", 0.1541, 0.6541, 0], ["Ga", "4a", 0, 0, 0.25]], "relaxed_in": "revPBE", "starting_structure": "a measured one from the Crystallography Open Database", "before_relaxation": {"space_group": "I4/mcm", "cell": {"a": 6.708, "c": 5.437}, "sites": [["Zr", "8h", 0.1543, 0.6543, 0], ["Ga", "4a", 0, 0, 0.25]]}}, "values": {"volume_Å3_per_atom": 20.83, "density_g_per_cm3": 6.7, "formation_energy_eV_per_atom": -0.457, "band_gap_eV": 0.0, "magnetic_order": "none"}, "measured": ["Measured at an unlisted temperature: a = 6.708 Å and c = 5.437 Å (Havinga et al., Journal of the Less-Common Metals 27, 169, 1972; COD 1524521). The relaxed volume is 2.2% larger. In the measured cell, the relaxed fractional coordinates put every atom within 0.01 Å of its measured place."], "notes_on_the_results": {"notes": ["Relaxed Zr₂Ga: space group I4/mcm, 6 atoms in the primitive cell, 20.83 Å³ per atom, 6.70 g/cm³", "Neighbours: Zr has 4 Ga at 2.90 Å and 11 Zr at 2.94 to 3.62 Å. Ga has 2 Ga at 2.74 Å and 8 Zr at 2.90 Å.", "Formation energy: −0.457 eV per atom, from hcp Zr (space group P6_3/mmc) and α-Ga (space group Cmce).", "Magnetism: no moments. No lower state came from starting with parallel or opposed spins.", "Band gap (revPBE): none, so it is a metal. The density of states at the Fermi level, averaged over about 0.1 eV, is 0.96 per eV per atom."]}, "run_times": {"this_calculation": ["revPBE single point, 16 runs: from 3 s (6 atoms, 256 k-points, light settings) to 11 s (12 atoms, 128 k-points, spin-polarised, light settings) on 4 vCPUs, summing to 97 s.", "revPBE relaxation, 2 runs (6 atoms): 7 s (9×9×9 k-mesh, 4 steps) and 9 s (7×7×7 k-mesh, 6 steps) on 4 vCPUs (AMD EPYC).", "revPBE single point with band energies (6 atoms, 7×7×7 k-mesh, bands at 163 k-points): 7 s on 4 vCPUs (AMD EPYC).", "Together these used 8.0 vCPU-minutes."]}}